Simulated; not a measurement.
{"formula": "Y2FeSi2", "space_group": "C2/m", "property": "orbital make-up of the electronic states", "method": {"name": "r²SCAN, with Löwdin's projections of the states", "program": "our DFT code", "known_error": "In our tests on 61 crystals, our DFT code and VASP agreed within 0.05 eV on a centre and 1 point on a share nine times in ten, but another choice of orbitals often changes a share by 10 to 60% of itself, and typically moves a centre by 0.1 eV, or by 0.3 for an early metal's d and 0.7 for a metal's p."}, "notes": ["Our DFT code projects the states on free atoms' orbitals, made orthogonal by Löwdin's method, and our own script averages over energy, so counts and shares are approximate.", "A shell's centre is the mean energy of the middle 80% of its filled states, over all its element's atoms, and its marks are the means around their 10% and 90% points. Its count includes its share of the bonds, so a formally empty shell has one too.", "Energies are from the Fermi level, and states are counted down to −12 eV, or −17 for Y 4d and Si 3p. A shell may have gaps between its marks, so its centre is a mean and needn't be a level. Weight in a distant band can pull a mark far out, and the centre too.", "Densities of states are of both spins, and are converged to about 5%, except beside narrow peaks and in dips. Those at the Fermi level are averaged over about 0.1 eV, so beside a steep edge they take in its tail.", "The rest of the states lies in shells that aren't named, such as most elements' outer s, or in no orbital, as between the atoms. Most metals' empty p shells aren't projected on, so their neighbours' counts and shares take in part of that weight.", "The d shell of Y is wide enough to take in part of the neighbours' states, so its weight in the filled states and at the Fermi level can be too high.", "The remaining notes are on the crystal's structure and ground state.", "r²SCAN puts the magnetic metals Cr, Fe and Co too low in energy beside many of their compounds, so one that has been made can seem unstable, most of all where that element is among its competing phases.", "r²SCAN can give a metal moments that are too large, or that the real one lacks, and can choose the wrong order."], "caution": "The crystal's structure or ground state is in some doubt; see the notes after the results.", "structure": {"cell": {"a": 10.553, "b": 4.173, "c": 10.062, "beta": 118.56}, "sites": [["Y", "4i", 0.0016, 0, 0.3275], ["Y", "4i", 0.1886, 0, 0.1076], ["Fe", "4i", 0.2742, 0, 0.6321], ["Si", "4i", 0.3498, 0, 0.4358], ["Si", "4i", 0.4944, 0, 0.1207]], "relaxed_in": "r²SCAN", "starting_structure": "a calculated one from the Materials Project"}, "values": {"filled_shells": {"Y 4d": {"electrons_per_atom": 2.2, "centre_eV": -2.31, "lower_mark_eV": -6.9, "upper_mark_eV": -0.4}, "Fe 3d": {"electrons_per_atom": 6.8, "centre_eV": -2.47, "lower_mark_eV": -4.0, "upper_mark_eV": -0.6}, "Si 3p": {"electrons_per_atom": 3.1, "centre_eV": -2.84, "lower_mark_eV": -5.2, "upper_mark_eV": -1.1}}, "states_at_the_fermi_level_per_eV_per_atom": 0.41, "mean_states_per_eV_per_atom_in_ranges_from_the_fermi_level": {"−1.5 to 0 eV": 0.68, "−0.3 to 0 eV": 0.5, "0 to 0.3 eV": 0.63, "0 to 1.5 eV": 0.64}, "shares_at_the_fermi_level_percent": {"Y 4d": 49, "Fe 3d": 31, "Si 3p": 12, "the rest": 8}, "states_at_the_fermi_level_per_eV_per_atom_of_its_element": {"Y 4d": 0.51, "Fe 3d": 0.65, "Si 3p": 0.12}}, "ground_state": {"method": "r²SCAN", "program": "our DFT code", "energy_above_hull_meV_per_atom": 23, "magnetic_order": "antiferromagnetic"}, "notes_on_the_results": {"notes": ["Within 1.5 eV of the Fermi level the density of states, per eV and atom and averaged over about 0.1 eV, is highest (0.95) at −1.45 eV. Within 1.5 eV of the Fermi level it is lowest (0.40) at −0.05 eV.", "The remaining notes are on the crystal's structure and ground state.", "In its magnetic order, a distortion shifts atoms by up to 0.03 Å, which is averaged out in the structure that is given."]}, "run_times": {"this_property": ["Our DFT code, r²SCAN single point with density of states (20 atoms, 140 k-points, 936-point k-mesh for the density of states, spin-polarised): 5.1 min on 16 vCPUs (AMD EPYC)."]}}